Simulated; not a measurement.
{"formula": "Cu2Ag3Au2", "space_group": "Cmmm", "property": "orbital make-up of the electronic states", "method": {"name": "r²SCAN, with Löwdin's projections of the states", "program": "our DFT code", "known_error": "In our tests on 61 crystals, our DFT code and VASP agreed within 0.05 eV on a centre and 1 point on a share nine times in ten, but another choice of orbitals often changes a share by 10 to 60% of itself, and typically moves a centre by 0.1 eV, or by 0.3 for an early metal's d and 0.7 for a metal's p."}, "notes": ["Our DFT code projects the states on free atoms' orbitals, made orthogonal by Löwdin's method, and our own script averages over energy, so counts and shares are approximate.", "A shell's centre is the mean energy of the middle 80% of its filled states, over all its element's atoms, and its marks are the means around their 10% and 90% points. Its count includes its share of the bonds, so a formally empty shell has one too.", "Energies are from the Fermi level, and states are counted down to −12 eV. A shell may have gaps between its marks, so its centre is a mean and needn't be a level. Weight in a distant band can pull a mark far out, and the centre too.", "Densities of states are of both spins, and are converged to about 5%, except beside narrow peaks and in dips. Those at the Fermi level are averaged over about 0.1 eV, so beside a steep edge they take in its tail.", "These states are calculated without spin–orbit coupling, which would split Au 5d."], "caution": "Some of these results are doubtful; see the notes after them.", "values": {"filled_shells": {"Cu 3d": {"electrons_per_atom": 9.8, "centre_eV": -2.54, "lower_mark_eV": -4.4, "upper_mark_eV": -1.7}, "Ag 4d": {"electrons_per_atom": 9.9, "centre_eV": -4.78, "lower_mark_eV": -6.3, "upper_mark_eV": -3.3}, "Au 5d": {"electrons_per_atom": 9.8, "centre_eV": -4.68, "lower_mark_eV": -6.3, "upper_mark_eV": -2.4}}, "states_at_the_fermi_level_per_eV_per_atom": 0.27, "mean_states_per_eV_per_atom_in_ranges_from_the_fermi_level": {"−1.5 to 0 eV": 0.28, "−0.3 to 0 eV": 0.25, "0 to 0.3 eV": 0.28, "0 to 1.5 eV": 0.26}, "shares_at_the_fermi_level_percent": {"Au 5d": 10, "Cu 3d": 9, "Ag 4d": 6, "the rest": 75}, "states_at_the_fermi_level_per_eV_per_atom_of_its_element": {"Cu 3d": 0.089, "Ag 4d": 0.036, "Au 5d": 0.089}}, "structure": {"cell": {"a": 4.133, "b": 18.933, "c": 2.821}, "sites": [["Cu", "4i", 0, 0.2153, 0], ["Ag", "2c", 0.5, 0, 0.5], ["Ag", "4i", 0, 0.0758, 0], ["Au", "4j", 0, 0.3397, 0.5]], "relaxed_in": "r²SCAN", "starting_structure": "a calculated one from the Alexandria database"}, "ground_state": {"method": "r²SCAN", "program": "our DFT code", "energy_above_hull_meV_per_atom": 39, "magnetic_order": "none"}, "notes_on_the_results": {"notes": ["Within 1.5 eV of the Fermi level the density of states, per eV and atom and averaged over about 0.1 eV, is highest (0.44) at the lower end of that range. Within 1.5 eV of the Fermi level it is lowest (0.24) at the upper end of that range.", "The rest of the states lies in shells that aren't named, such as most elements' outer s, or in no orbital, as between the atoms. At the Fermi level it is so large that the named shells are a poor description. Most metals' empty p shells aren't projected on, so their neighbours' counts and shares take in part of that weight."]}, "run_times": {"this_property": ["Our DFT code, r²SCAN single point with density of states (7 atoms, 1,053 k-points, 5,888-point k-mesh for the density of states): 38 s on 16 vCPUs (AMD EPYC)."]}}